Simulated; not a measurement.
{"formula": "FeAs2", "space_group": "Pnnm", "property": "Seebeck coefficient against doping and temperature", "of": {"carriers": "holes"}, "method": {"name": "Boltzmann equation at a constant relaxation time, on r²SCAN's bands with spin–orbit coupling", "program": "The DFT code and BoltzTraP2 26.3.1", "known_error": "In our tests on 18 doped crystals with gaps under 1 eV in r²SCAN, it missed 76 measured coefficients by 24 μV/K in the median, and nine in ten by under 100."}, "notes": ["BoltzTraP2 interpolated the bands from 376 k-points that symmetry leaves distinct, and misses further points near the edges by about 1 meV.", "The undoped values hang on the gap, and the coefficient above all on the assumption that electrons and holes have the same relaxation time. At 300 K they hold only for a perfect crystal, since a real one's defects can outnumber so few carriers.", "Each mass is that of one parabolic band with as many holes and the same conductivity or Seebeck coefficient. Those are of the holes alone, and count the undoped crystal's own among them.", "The values without an axis are for grains of all orientations side by side.", "While one sign of carrier conducts, the coefficient depends on how the relaxation time changes with energy, and not on its length. The second set of values has scattering in proportion to the density of states, which in doped crystals missed measurements by more, nearly always falling short, and sometimes had the wrong sign.", "Doping only moves the Fermi level in the static crystal's bands, which is crude at 10²¹ per cm³. Phonon drag and polarons are left out, and whether the crystal can be so doped or so heated isn't calculated."], "caution": "Some of these results are doubtful; see the notes after them.", "structure": {"cell": {"a": 5.25, "b": 5.966, "c": 2.873}, "sites": [["Fe", "2a", 0, 0, 0], ["As", "4g", 0.1787, 0.363, 0]], "relaxed_in": "r²SCAN", "starting_structure": "a measured one from the Crystallography Open Database"}, "values": {"net_doping_per_cm3": [1e+18, 1e+19, 1e+20, 1e+21], "seebeck_coefficient_microvolt_per_K": {"300 K": [737, 540, 344, 163], "600 K": [-63, 320, 426, 238], "900 K": [-102, -71, 205, 278]}, "seebeck_coefficient_with_scattering_by_density_of_states_microvolt_per_K": {"300 K": [651, 456, 264, 104], "600 K": [-363, -102, 343, 177], "900 K": [-269, -261, -104, 213]}, "seebeck_coefficient_by_axis_microvolt_per_K": {"a": {"300 K": [729, 531, 335, 156], "600 K": [-41, 329, 414, 226], "900 K": [-92, -62, 202, 259]}, "b": {"300 K": [763, 565, 368, 179], "600 K": [125, 447, 449, 258], "900 K": [47, 82, 319, 299]}, "c": {"300 K": [729, 532, 336, 157], "600 K": [-205, 195, 421, 238], "900 K": [-204, -180, 103, 282]}}, "conductivity_over_relaxation_time_1e18_per_ohm_m_s": {"300 K": [0.013, 0.13, 1.3, 13], "600 K": [0.14, 0.17, 1.1, 10], "900 K": [1.3, 1.3, 1.4, 8.2]}, "conductivity_over_relaxation_time_by_axis_1e18_per_ohm_m_s": {"a": {"300 K": [0.019, 0.19, 1.9, 18], "600 K": [0.19, 0.22, 1.4, 13], "900 K": [1.6, 1.6, 1.7, 10]}, "b": {"300 K": [0.0095, 0.096, 0.97, 10], "600 K": [0.094, 0.13, 0.95, 9.4], "900 K": [0.89, 0.89, 1.2, 8.2]}, "c": {"300 K": [0.01, 0.1, 1.0, 9.8], "600 K": [0.15, 0.15, 0.83, 7.8], "900 K": [1.5, 1.4, 1.3, 6.4]}}, "undoped_seebeck_coefficient_microvolt_per_K": {"300 K": -165, "600 K": -113, "900 K": -105}, "undoped_seebeck_coefficient_with_scattering_by_density_of_states_microvolt_per_K": {"300 K": -647, "600 K": -378, "900 K": -270}, "undoped_seebeck_coefficient_by_axis_microvolt_per_K": {"a": {"300 K": -114, "600 K": -91, "900 K": -95}, "b": {"300 K": 89, "600 K": 71, "900 K": 43}, "c": {"300 K": -366, "600 K": -246, "900 K": -206}}, "undoped_conductivity_over_relaxation_time_1e18_per_ohm_m_s": {"300 K": 0.00041, "600 K": 0.15, "900 K": 1.3}, "undoped_conductivity_over_relaxation_time_by_axis_1e18_per_ohm_m_s": {"a": {"300 K": 0.00055, "600 K": 0.19, "900 K": 1.6}, "b": {"300 K": 0.00023, "600 K": 0.094, "900 K": 0.89}, "c": {"300 K": 0.00043, "600 K": 0.16, "900 K": 1.5}}, "undoped_carriers_of_each_sign_per_cm3": {"300 K": 1.2e+16, "600 K": 5e+18, "900 K": 5.2e+19}, "fermi_level_below_the_valence_band_top_eV": {"300 K": [-0.15, -0.09, -0.03, 0.05], "600 K": [-0.28, -0.24, -0.13, 0.0], "900 K": [-0.3, -0.3, -0.24, -0.07]}, "conductivity_mass_in_electron_masses": {"300 K": [2.2, 2.2, 2.2, 2.2], "600 K": [2.6, 2.6, 2.7, 2.8], "900 K": [3.3, 3.3, 3.3, 3.4]}, "seebeck_mass_in_electron_masses": {"300 K": [6.6, 6.6, 6.7, 6.9], "600 K": [6.7, 6.7, 6.7, 6.7], "900 K": [6.4, 6.4, 6.4, 6.4]}, "highest_power_factor_over_relaxation_time_1e10_W_per_m_K2_s": {"300 K": 33, "600 K": 58, "900 K": 64}, "doping_at_that_power_factor_per_cm3": {"300 K": 1e+21, "600 K": 1e+21, "900 K": 1e+21}, "seebeck_coefficient_at_that_power_factor_microvolt_per_K": {"300 K": 163, "600 K": 238, "900 K": 278}, "gap_of_these_bands_eV": 0.49}, "ground_state": {"method": "r²SCAN", "program": "dft", "energy_above_hull_meV_per_atom": 0, "magnetic_order": "none"}, "notes_on_the_results": {"notes": ["The undoped crystal's own electrons and holes change the coefficient by 10 μV/K or more up to 10¹⁹ per cm³ at 600 K and up to 10²⁰ at 900 K, and the second set's often at heavier doping and lower temperature too. Those values, of which some even have their sign reversed, hang on the gap, and on giving electrons and holes the same relaxation time. r²SCAN usually makes a gap too narrow. HSE06 gives these bands a gap of 1.29 eV.", "The bands have a gap of 0.49 eV, against a gap of 0.51 eV without spin–orbit coupling.", "Within 0.3 eV of their top, the valence bands have maxima at a point near k = (0, 0.5, 0.19) (2 valleys), at the zone-boundary point k = (0.5, 0.5, 0.5) (one valley, shared by 2 bands, 0.02 eV lower), at a point near k = (0, 0.5, 0.2) (2 valleys, 0.02 eV lower), at a point near k = (0.5, 0.5, 0.17) (2 valleys, 0.22 eV lower) and further off at other points. Here k is in the reciprocal axes of the conventional cell. Valleys with a barrier of under 15 meV between them count as one.", "The highest power factor is sought among the dopings of 10¹⁷ to 10²¹ per cm³ that give the coefficient the carriers' own sign, and leave the Fermi level within 0.5 eV of the gap. At 300, 600 and 900 K it is still rising at one of those limits.", "The remaining notes are on the crystal's structure and ground state.", "At its size, the gap in r²SCAN is typically 20 to 40% too narrow, by our tests, and can be under half the real one."]}, "run_times": {"this_property": ["r²SCAN+SOC single point with band energies, 3 runs (6 atoms, 216 k-points): from 14 s (bands at 78 k-points) to 19 s (bands at 248 k-points) on 16 vCPUs, summing to 52 s.", "BoltzTraP2, band interpolation and Boltzmann transport (6 atoms, 11 bands, 376 irreducible k-points): 10 s on 4 vCPUs (Intel Xeon).", "BoltzTraP2, band interpolation and search for valleys (6 atoms, 11 bands, 376 irreducible k-points): 6 s on 4 vCPUs (Intel Xeon).", "Together these used 15 vCPU-minutes."]}}